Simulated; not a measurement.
{"fragment": "HfCpNCl", "formula": "HfC5H5NCl", "abbreviations": {"Cp": "cyclopentadienyl, C5H5"}, "face": "HfN(100)", "about": "Part of a network of reactions for the thermal atomic layer deposition of HfN on itself. The slab was cut from the crystal at rev-vdW-DF2's lattice (a = 4.529 Å), and is 6.9 Å thick, with its lowest 50% of atoms held and Hf and N outermost. In rev-vdW-DF2 it had the lowest surface energy of 6 endings with the film's own formula, of 6 low-index faces that aren't polar, each in its smallest cell. In rev-vdW-DF2's tests of this slab with Cl, CO and an adatom, a finer k-mesh than the energies' moved an energy of adsorption by up to 0.02 eV (1.1%), a wider cell (where the site was the same) by 0.01 eV (0.6%), and more held layers by 0.07 eV (3.0%), where the percentages are of those energies' mean size. Its low work function can bring the program's warning of density in the vacuum, but 7.5 Å more vacuum moved the energies of NH₃, NH₂ and Br by at most 0.001 eV (0.1% of their binding). Vibrations are taken on a rigid slab, so by the reduced mass the stretch of a bond to one of its N, other than H's, can be a quarter or more too low.", "method": "Plane-wave PAW DFT. rev-vdW-DF2 made the structures and vibrations, from starts that learned potentials proposed, and r²SCAN+rVV10, optB88-vdW and RPBE are single points on those structures. optB88-vdW is close kin to rev-vdW-DF2, so their agreement shows little, and RPBE has no dispersion, so it binds large fragments too weakly. A star marks what is adsorbed. Each fragment is alone in its cell on a clean face, where a film that grows is crowded and rough. Energies are electronic, with no zero-point energy unless they say so. The slab is Hf40N40, with its lowest 40 atoms held, in a cell of 1.03 nm² by 25 Å, with a dipole correction. Its k-mesh is 2×2 shifted for structures and 3×3 for energies, which are extrapolated from a Gaussian smearing of 0.2 eV. Each energy had a search for lower electronic states. rev-vdW-DF2's also tested for a magnet, and the other methods have spin only where it found one. Free molecules and solids were relaxed in rev-vdW-DF2 too, in cells and meshes of their own, and each method has one cutoff for them and the slab. Atoms count as bonded within 1.22 times the sum of their covalent radii plus 0.1 Å, and hollows of different stacking aren't told apart. Wavenumbers are with the slab held still, so by the reduced mass the stretch of a bond to one of its atoms is too low, by up to about half where that atom is much the lighter.", "search": "The learned potential PET-MAD relaxed 112 starts, which were made by docking it at random sites. It then tried 96 changes to the lowest. Another learned potential relaxed 144 more starts. DFT relaxed 2 of the proposed structures.", "known_errors": ["Against 9 binding energies of H, O and small molecules on Ru, Rh and Ir, derived from measurements, the mean absolute error was 0.33 eV (29% of the mean size) in rev-vdW-DF2, 0.49 (43%) in r²SCAN+rVV10, 0.33 (29%) in optB88-vdW and 0.29 (25%) in RPBE. In rev-vdW-DF2, all of them were too strong. RPBE's error is mostly that of NH₃ and two alkanes, which it binds too weakly or not at all. In rev-vdW-DF2, 7 differences between them of over 0.2 eV (0.61 on average) were 25% off, and 100% had the right sign. So rev-vdW-DF2 missed our pass mark (0.2 eV and 25%, with differences under 50% off and 85% right in sign). Trends between faces are barely tested. No measured case had a halogen, a precursor or a large ligand, or was on Mo or a compound.", "In all 26 whole reactions that were checked against tabulated enthalpies (of metal halides, carbonyls and RuO₄), all four methods put the way from the gaseous precursor to the film too far uphill, by a mean 1.6 to 1.9 eV a molecule (47% to 57% of the mean size). Their spread doesn't show this error, and how it's shared among the steps is unknown.", "A random 75 early fragments were searched again, about three times as hard and from another seed. In rev-vdW-DF2 that found a state over 0.1 eV lower (3% of a mean formation energy) in 6 of them, by at most 0.8 eV. The larger ones among them had had about 50 to 65 starts on PET-MAD, where later ones have 112."], "first_starts_that_became_something_else_on_PET-MAD": {"HfH(cyclo[CCHCHCHCH])NCl*": 3, "Hf(cyclo[CH(N)CHCHCHCH])Cl*": 3, "Hf(cyclo[CCHCHCHCH])(NH)Cl*": 2, "Hf(cyclo[CHCHCHCHCHN])Cl*": 1}, "formation_energy_eV": {"reaction": "Hf(solid) + 5 CH4(g) + HCl(g) + NH3(g) → HfCpNCl* + 9.5 H2(g)", "rev-vdW-DF2": 1.04, "r²SCAN+rVV10": 1.14, "optB88-vdW": 0.62, "RPBE": 3.14, "range": "2.52 eV, 170% of their mean size (0.52 eV without RPBE)", "signs": "agree"}, "in_rev-vdW-DF2": {"bonded": "Hf to 4 Hf and 1 N; Cl to 1 Hf; N to 1 Hf", "bonds_to_the_slab_Å": {"Hf1–N(s)": [2.21], "Hf1–Hf(s)": [3.0, 3.26, 3.34, 3.49], "Cl12–Hf(s)": [2.63], "N13–Hf(s)": [1.98]}, "own_bonds_Å": {"Hf1–C2": 2.62, "Hf1–C4": 2.54, "C2–C4": 1.42, "Hf1–C6": 2.48, "C4–C6": 1.42, "Hf1–C8": 2.48, "C6–C8": 1.43, "Hf1–C10": 2.6, "C2–C10": 1.41, "C8–C10": 1.44, "Hf1–Cl12": 2.51, "Hf1–N13": 1.9}, "bader_charge_e": -0.85, "bader_charges_e": {"Hf1": 1.93, "C2": -0.12, "C4": -0.15, "C6": -0.13, "C8": -0.27, "C10": -0.17, "Cl12": -0.72, "N13": -1.42}, "work_function_eV": {"clean": 2.87, "with_it": 3.28}, "d_band_centre_of_the_bonded_atoms_when_clean_eV": 1.44, "largest_move_of_a_slab_atom_Å": 0.35, "wavenumbers_cm-1": "35 67 80 90 94 102 135 186 225 241 259 272 283 597 599 609 730 743 765 781 820 824 861 873 965 989 1037 1051 1101 1224 1322 1345 1403 1417 3000 3094 3129 3141 3157", "structure_Å": "Hf1 0.00 0.00 2.27; C2 1.38 -1.27 4.11; H3 2.31 -0.86 4.48; C4 0.08 -0.99 4.61; H5 -0.15 -0.32 5.44; C6 -0.87 -1.71 3.84; H7 -1.95 -1.70 3.98; C8 -0.16 -2.41 2.82; H9 -0.59 -3.23 2.23; C10 1.24 -2.16 3.02; H11 2.06 -2.62 2.46; Cl12 1.42 2.05 2.58; N13 -1.73 0.78 2.16; Hf(s) -1.96 0.92 0.20; Hf(s) -0.86 -2.20 -0.09; Hf(s) 1.21 1.94 -0.05; Hf(s) 2.24 -1.17 -0.13; N(s) 0.17 -0.13 0.08"}, "run_times": ["a search for a fragment's poses with the learned potential PET-MAD (93 atoms): 676 s on 16 vCPUs (AMD EPYC).", "relaxations with a learned potential, and not DFT (93 atoms): 39 s on one shared H100.", "rev-vdW-DF2 relaxation of a slab, 3 runs (80 to 93 atoms): 41 to 530 s each on 16 vCPUs (AMD EPYC, Intel Xeon).", "rev-vdW-DF2 single point on a slab, with a search for lower electronic states, 3 runs (80 to 93 atoms): 50 to 641 s each on 16 vCPUs (AMD EPYC, Intel Xeon).", "r²SCAN+rVV10 single point on a slab, with a search for lower electronic states, 2 runs (80 to 93 atoms): 185 to 293 s each on 16 vCPUs (AMD EPYC).", "optB88-vdW single point on a slab, with a search for lower electronic states, 2 runs (80 to 93 atoms): 68 to 99 s each on 16 vCPUs (AMD EPYC, Intel Xeon).", "RPBE single point on a slab, with a search for lower electronic states, 2 runs (80 to 93 atoms): 60 to 120 s each on 16 vCPUs (AMD EPYC, Intel Xeon).", "rev-vdW-DF2 force constants of an adsorbate by finite differences in the DFT code, 3 runs (93 atoms): 419 to 819 s each on 16 vCPUs (AMD EPYC, Intel Xeon)."]}